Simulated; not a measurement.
{"formula": "Cs6AuH3Br2", "space_group": "C2/m", "property": "refractive index and optical absorption", "method": {"name": "r²SCAN+rVV10 by independent particles, moved to HSE06's gap, without excitons, local fields, phonons or spin–orbit coupling", "program": "dft", "known_error": "In our tests on 54 crystals with direct gaps over 1.2 eV, it missed the refractive index measured below the gap by 3% on average, while Abbe numbers were about a quarter too high, and absorption near the edge was often only half the measured."}, "notes": ["If p, d or f levels of Au form a band edge, spin–orbit coupling mixes them, which can shrink the spread between polarisations.", "The onsets share the error of HSE06's gap. In our tests on 150 semiconductors to which it gave 1 to 4 eV, HSE06 missed the measured gap by 0.3 eV on average, and was up to about 1 eV too narrow in ionic ones.", "Coordinates of k are in the reciprocal axes of the conventional cell.", "The remaining notes are on the crystal's structure and ground state.", "In our tests on compounds of Rh, Ir, Pd, Pt or Au with oxygen or a halogen, the gap in r²SCAN+rVV10 was typically 30 to 50% narrower than HSE06's, which may itself be too wide."], "values": {"refractive_index_at_long_wavelengths": 1.77, "electronic_permittivity": 3.12, "refractive_index_at_589_nm": 1.84, "refractive_index_at_589_nm_by_polarisation": {"at 44° from a": 1.82, "along b": 1.84, "at 30° from c": 1.85}, "birefringence_at_long_wavelengths": 0.015, "birefringence_at_589_nm": 0.022, "abbe_number": 14, "onset_of_direct_absorption_at_1_per_μm_eV": 3.26, "onset_above_band_gap_eV": 0.01, "onset_of_direct_absorption_at_10_per_μm_eV": 3.94, "direct_absorption_at_589_nm_per_μm": 0, "efficiency_of_an_ideal_solar_cell_0.5_μm_thick_by_direct_absorption_percent": 2.4}, "structure": {"cell": {"a": 20.899, "b": 4.741, "c": 9.623, "beta": 104.08}, "sites": [["Cs", "4i", 0.1586, 0, 0.6043], ["Cs", "4i", 0.1743, 0, 0.0625], ["Cs", "4i", 0.4918, 0, 0.2696], ["Au", "2a", 0, 0, 0], ["H", "2c", 0, 0, 0.5], ["H", "4i", 0.3328, 0, 0.1665], ["Br", "4i", 0.3336, 0, 0.6669]], "relaxed_in": "r²SCAN+rVV10", "starting_structure": "a calculated one from the Alexandria database"}, "ground_state": {"method": "r²SCAN+rVV10", "program": "dft", "energy_above_hull_meV_per_atom": 50, "magnetic_order": "none"}, "notes_on_the_results": {"notes": ["Every transition is moved up by 0.53 eV, which makes the least direct gap 3.26 eV, as in HSE06. That is also its band gap, to within 0.02 eV.", "The transition across r²SCAN+rVV10's least direct gap, at a point near k = (0, 0.5, 0), is allowed: its Kane energy 2|p|²/m is 1.26 eV, as a mean over polarisations.", "Some polarisation reaches 1 per μm at 3.26 eV, and at 3.60 eV all of them do, a spread of 0.34 eV. The first polarisation lies along b and the last nearly perpendicular to the bc plane, 90° apart.", "Up to 10 eV, the mean ε₂, smoothed by 0.1 eV, has 5 peaks, of which the lowest in energy and the most prominent are 2.4 at 4.2 eV, 3.0 at 5.1 eV, 2.9 at 6.8 eV and 2.0 at 8.8 eV."]}, "run_times": {"this_property": ["HSE06 single point with band energies (12 atoms, 30 k-points, bands at 6 k-points): 17 s on 32 vCPUs (Intel Xeon).", "r²SCAN+rVV10 single point with independent-particle optics (12 atoms, 36 k-points, 123 bands, k·p interpolation between the k-points): 65 s on 4 vCPUs (Intel Xeon).", "r²SCAN+rVV10 single point with independent-particle optics (12 atoms, 36 k-points, 1 k-point for the optics, 31 empty bands): 42 s on 4 vCPUs (Intel Xeon).", "Together these used 16 vCPU-minutes."]}}